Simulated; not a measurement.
{"formula": "SrMgSn6", "space_group": "Amm2", "property": "relaxed structure and formation energy", "method": {"name": "r²SCAN", "program": "dft", "known_error": "On alloys and other crystals with few anions or none in our tests, it missed measured formation enthalpies by 0.05 eV per atom and volumes by 1.5% on average. Its competing phases and elements may have used any of our builds. Put on one zero, their energies agreed within 0.13 meV per atom in nine of ten, but about one magnetic run in fifty ended in another state."}, "notes": ["The values with spin–orbit coupling rest on a further run, with no atom moved. All the others leave it out.", "The hull is built from a list of measured and predicted phases of these elements, in the same method. Most of those were relaxed by a learned potential and then loosely by DFT, which in a few left the potential's cell as it was.", "The states at the Fermi level are averaged over about 0.1 eV.", "A label such as Sn1 counts that element's sites, in the structure's order.", "The formation energy is relative to fcc Sr (ferromagnetic in r²SCAN, unlike the real metal; the moments lower that metal by about 8 meV per Sr atom), hcp Mg and grey Sn.", "Our list of phases has no other structure of this formula, so none was compared.", "r²SCAN puts grey tin, the reference for Sn, about 0.1 eV per atom too far below white tin, the metal (against the real difference in Mehl et al., arXiv:2010.07168). So a metal's formation energy can be about 0.1 eV too high for each Sn atom, as our fit to measured intermetallics also finds, with a wide scatter. That changes its energy above the hull only where elemental Sn is a competing phase."], "structure": {"cell": {"a": 4.529, "b": 8.619, "c": 11.874}, "sites": [["Sr", "2a", 0, 0, 0], ["Mg", "2b", 0.5, 0, 0.2638], ["Sn", "2a", 0, 0, 0.456], ["Sn", "2b", 0.5, 0, 0.7816], ["Sn", "4d", 0, 0.2399, 0.2622], ["Sn", "4e", 0.5, 0.218, 0.5853]], "relaxed_in": "r²SCAN", "before_relaxation": {"source": "a calculated one from the Alexandria database", "space_group": "Amm2", "cell": {"a": 4.906, "b": 7.897, "c": 11.925}, "sites": [["Sr", "2a", 0, 0, 0], ["Mg", "2b", 0.5, 0, 0.2636], ["Sn", "2a", 0, 0, 0.46], ["Sn", "2b", 0.5, 0, 0.796], ["Sn", "4d", 0, 0.2457, 0.2506], ["Sn", "4e", 0.5, 0.2032, 0.5731]]}}, "values": {"formation_energy_eV_per_atom": -0.137, "energy_above_hull_meV_per_atom": 139, "cohesive_energy_eV_per_atom": 3.02, "band_gap_eV": 0.0, "states_at_fermi_level_per_eV_per_atom": 0.42, "unenhanced_sommerfeld_coefficient_mJ_per_K2_per_mol_of_atoms": 1.0, "density_g_per_cm3": 5.91, "volume_Å3_per_atom": 28.97, "magnetic_order": "none", "formation_energy_with_spin_orbit_eV_per_atom": -0.136, "band_gap_with_spin_orbit_eV": 0.0, "states_at_fermi_level_with_spin_orbit_per_eV_per_atom": 0.42, "dimensions_of_bonding": 3, "is_polar": true, "nearest_neighbours_Å": {"Sn–Sn": 2.99, "Mg–Sn": 3.07, "Sr–Sn": 3.44}, "neighbours": {"Sr": "10 Sn at 3.44 to 3.74 Å and 2 Mg at 3.86 Å [2 more Sn at 4.34 Å]", "Mg": "8 Sn (4 at 3.07 and 4 at 3.22 Å) and 2 Sr at 3.86 Å", "Sn1": "6 Sn (2 at 3.09 and 4 at 3.32 Å) and 2 Mg at 3.22 Å", "Sn2": "6 Sn (2 at 2.99 and 4 at 3.19 Å) and 2 Sr at 3.44 Å", "Sn3": "2 Mg at 3.07 Å, 5 Sn (1 at 3.09, 2 at 3.11 and 2 at 3.19 Å) and 2 Sr at 3.61 and 3.74 Å", "Sn4": "5 Sn (1 at 2.99, 2 at 3.11 and 2 at 3.32 Å), 1 Mg at 3.22 Å and 2 Sr at 3.47 Å"}, "lowest_mixture_of_other_formulas": [{"formula": "Sn", "share_of_atoms": 0.438}, {"formula": "SrSn2", "space_group": "P6_3mc", "share_of_atoms": 0.375, "formation_energy_eV_per_atom": -0.604, "structure_is_by_analogy": true}, {"formula": "Mg2Sn", "space_group": "Fm-3m", "share_of_atoms": 0.188, "formation_energy_eV_per_atom": -0.26, "structure_is_from": "the Materials Project"}], "energy_above_that_mixture_meV_per_atom": 139}, "notes_on_the_results": {"notes": ["DFT reaches this structure both by itself and after a learned potential has taken the relaxation's first steps. No distortion of lower symmetry was looked for, except any that an order of spins or orbitals brings, so the crystal may be unstable against one.", "No moments survive from a start with parallel spins."]}, "run_times": {"relaxation_and_ground_state": ["The learned potential PET-MAD, first guess at the structure, which DFT may not use (8 atoms): 13 s on 4 vCPUs (AMD EPYC).", "r²SCAN single point, 5 runs (8 atoms): from 16 s (128 k-points, spin-polarised, light settings) to 28 s (384 k-points) on 4 vCPUs (AMD EPYC), summing to 1.8 min.", "r²SCAN relaxation, 3 runs (8 atoms): from 13 s (192 k-points, 7 steps) to 17 s (192 k-points, 8 steps) on 16 vCPUs (AMD EPYC), summing to 46 s.", "r²SCAN relaxation (8 atoms, 72 k-points, 4 steps): 28 s on 4 vCPUs (AMD EPYC).", "r²SCAN single point with band energies (8 atoms, 224 k-points, bands at 176 k-points): 14 s on 16 vCPUs (AMD EPYC).", "r²SCAN single point with density of states (8 atoms, 96 k-points, 768-point k-mesh for the density of states): 18 s on 16 vCPUs (AMD EPYC).", "r²SCAN+SOC single point with density of states (8 atoms, 96 k-points, 768-point k-mesh for the density of states): 44 s on 16 vCPUs (AMD EPYC).", "Together these used 42 vCPU-minutes."]}}